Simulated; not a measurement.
{"formula": "Pd5Pt4Zn", "space_group": "Pmmm", "property": "Bader charges", "method": {"name": "r²SCAN, with Bader's analysis of the density", "program": "our DFT code", "known_error": "In our tests on over 100 crystals, our DFT code's and VASP's mean charges of an element differed by 0.01 e in the median, and by about 0.3 e at most, in perchlorates, where our DFT code's match a calculation with all the electrons."}, "notes": ["Sites are numbered by element in the order of the structure's list, and are given only where an element's atoms differ by 0.05 e or more.", "A Bader charge is not an oxidation state: in a salt it's usually smaller, and in an alloy it also counts how the atoms share the space.", "Our own script averages the atoms' charges, and gives any maximum of the density on a bond between two like atoms of a non-metal or metalloid to those atoms.", "Electrons between the atoms, as in an electride, count as an atom's unless the density has a maximum there.", "The values leave out spin–orbit coupling."], "caution": "The crystal's structure or ground state is in some doubt; see the notes after the results.", "structure": {"cell": {"a": 2.768, "b": 3.877, "c": 13.877}, "sites": [["Pd", "1a", 0, 0, 0], ["Pd", "2q", 0, 0, 0.2023], ["Pd", "2q", 0, 0, 0.4038], ["Pt", "2t", 0.5, 0.5, 0.1003], ["Pt", "2t", 0.5, 0.5, 0.3029], ["Zn", "1h", 0.5, 0.5, 0.5]], "relaxed_in": "r²SCAN", "starting_structure": "a calculated one from the Alexandria database"}, "values": {"mean_charges_e": {"Pd": 0.03, "Pt": -0.18, "Zn": 0.56}, "charges_of_unlike_sites_e": {"Pd1": 0.14, "Pd2": 0.13, "Pd3": -0.12, "Pt1": -0.13, "Pt2": -0.22}, "mean_basin_volumes_Å3": {"Pd": 14.4, "Pt": 16.4, "Zn": 11.2}}, "ground_state": {"method": "r²SCAN", "program": "our DFT code", "energy_above_hull_meV_per_atom": 35, "magnetic_order": "ferromagnetic", "kind_of_order_is_decided_in_this_method": false}, "notes_on_the_results": {"notes": ["The remaining notes are on the crystal's structure and ground state.", "The magnetic order is undecided, since the lowest states are too close to rank with confidence. DFT often gives a metal weak moments that the real one lacks, so this one's may not be real."]}, "run_times": {"this_property": ["Our DFT code, r²SCAN single point with Bader charges (10 atoms, 594 k-points, spin-polarised): 44 s on 16 vCPUs (AMD EPYC)."]}}